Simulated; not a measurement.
{"formula": "C4H10N8O6Sr", "space_group": "P-1", "property": "electric field gradients and quadrupole couplings", "method": {"name": "r²SCAN+rVV10", "program": "dft", "known_error": "In our tests on 74 crystals, 83 quadrupole couplings of various elements lay typically 10% from the measured ones, and within 25% four times in five, though small ones can be far off."}, "notes": ["The gradients are for atoms at rest. Vzz is the tensor's principal value of largest size. A coupling is the size of eQVzz/h, for the isotope's tabulated quadrupole moment Q (Stone, IAEA, INDC(NDS)-0833, 2021). A site's number counts its element's sites in the structure's order.", "Our tests had no ²H, and no ¹⁴N in a molecule. Where water or a CH₃, NH₃ or NH₄ group turns, a measured coupling is an average, and can be far smaller.", "The remaining notes are on the crystal's structure and ground state.", "The gap in r²SCAN+rVV10 is typically 20 to 30% too narrow, by our tests."], "caution": "Some of these results are doubtful; see the notes after them.", "structure": {"cell": {"a": 7.349, "b": 7.444, "c": 11.478, "alpha": 71.66, "beta": 85.15, "gamma": 65.03}, "sites": [["Sr", "2i", 0.1905, 0.2148, 0.4673], ["C", "2i", 0.0096, 0.6945, 0.0546], ["C", "2i", 0.1165, 0.2543, 0.7676], ["C", "2i", 0.4112, 0.4006, 0.9134], ["C", "2i", 0.4406, 0.667, 0.2547], ["O", "2i", -0.0102, 0.0837, 0.3549], ["O", "2i", 0.1761, 0.5532, 0.5079], ["O", "2i", 0.2303, 0.1657, 0.6965], ["O", "2i", 0.3185, 0.7585, 0.3223], ["O", "2i", 0.3857, 0.1502, 0.2781], ["O", "2i", 0.4384, 0.8261, 0.5132], ["N", "2i", 0.0428, 0.5609, 0.2561], ["N", "2i", 0.1177, 0.5342, 0.1447], ["N", "2i", 0.1402, 0.1657, 0.8973], ["N", "2i", 0.2814, 0.932, 0.0676], ["N", "2i", 0.2916, 0.9795, 0.9532], ["N", "2i", 0.311, 0.5566, 0.8188], ["N", "2i", 0.401, 0.5169, 0.7129], ["N", "2i", 0.4315, 0.7464, 0.1266], ["H", "2i", 0.0305, 0.7165, 0.9577], ["H", "2i", 0.1014, 0.81, 0.7142], ["H", "2i", 0.0975, -0.0099, 0.318], ["H", "2i", 0.2333, 0.6228, 0.4365], ["H", "2i", 0.2522, 0.5328, 0.5808], ["H", "2i", 0.3245, 0.2726, 0.2066], ["H", "2i", 0.412, 0.7938, 0.4415], ["H", "2i", 0.3779, 0.3849, 0.0085], ["H", "2i", 0.4184, 0.7235, 0.5862], ["H", "2i", 0.4786, 0.9366, 0.7381]], "relaxed_in": "r²SCAN+rVV10", "starting_structure": "a measured one from the Crystallography Open Database"}, "values": {"sites": {"Sr": {"Vzz_1e21_V_per_m2": 5.02, "asymmetry": 0.88, "isotope": "87Sr", "quadrupole_coupling_size_MHz": 37.0, "highest_NQR_line_MHz": 5.77}, "C1": {"Vzz_1e21_V_per_m2": -2.21, "asymmetry": 0.69}, "C2": {"Vzz_1e21_V_per_m2": -2.25, "asymmetry": 0.1}, "C3": {"Vzz_1e21_V_per_m2": -2.32, "asymmetry": 0.64}, "C4": {"Vzz_1e21_V_per_m2": -2.05, "asymmetry": 0.35}, "O1": {"Vzz_1e21_V_per_m2": -13.5, "asymmetry": 0.79, "isotope": "17O", "quadrupole_coupling_size_MHz": 8.38, "highest_NQR_line_MHz": 2.3}, "O2": {"Vzz_1e21_V_per_m2": -12.3, "asymmetry": 0.9, "isotope": "17O", "quadrupole_coupling_size_MHz": 7.62, "highest_NQR_line_MHz": 2.05}, "O3": {"Vzz_1e21_V_per_m2": 12.3, "asymmetry": 0.77, "isotope": "17O", "quadrupole_coupling_size_MHz": 7.63, "highest_NQR_line_MHz": 2.1}, "O4": {"Vzz_1e21_V_per_m2": 12.7, "asymmetry": 0.66, "isotope": "17O", "quadrupole_coupling_size_MHz": 7.88, "highest_NQR_line_MHz": 2.21}, "O5": {"Vzz_1e21_V_per_m2": -14.0, "asymmetry": 0.82, "isotope": "17O", "quadrupole_coupling_size_MHz": 8.64, "highest_NQR_line_MHz": 2.35}, "O6": {"Vzz_1e21_V_per_m2": -12.0, "asymmetry": 0.91, "isotope": "17O", "quadrupole_coupling_size_MHz": 7.45, "highest_NQR_line_MHz": 2.0}, "N1": {"Vzz_1e21_V_per_m2": 8.33, "asymmetry": 0.42, "Vzz_axis": "at 50° to its shortest bond (to C)", "isotope": "14N", "quadrupole_coupling_size_MHz": 4.12, "highest_NQR_line_MHz": 3.52}, "N2": {"Vzz_1e21_V_per_m2": -8.54, "asymmetry": 0.4, "Vzz_axis": "at 41° to its shortest bond (to C)", "isotope": "14N", "quadrupole_coupling_size_MHz": 4.22, "highest_NQR_line_MHz": 3.58}, "N3": {"Vzz_1e21_V_per_m2": -7.39, "asymmetry": 0.81, "Vzz_axis": "at 90° to its shortest bond (to N)", "isotope": "14N", "quadrupole_coupling_size_MHz": 3.65, "highest_NQR_line_MHz": 3.48}, "N4": {"Vzz_1e21_V_per_m2": -9.46, "asymmetry": 0.5, "Vzz_axis": "at 44° to its shortest bond (to N)", "isotope": "14N", "quadrupole_coupling_size_MHz": 4.67, "highest_NQR_line_MHz": 4.09}, "N5": {"Vzz_1e21_V_per_m2": -9.55, "asymmetry": 0.4, "Vzz_axis": "at 45° to its shortest bond (to N)", "isotope": "14N", "quadrupole_coupling_size_MHz": 4.72, "highest_NQR_line_MHz": 4.01}, "N6": {"Vzz_1e21_V_per_m2": -8.65, "asymmetry": 0.45, "Vzz_axis": "at 40° to its shortest bond (to C)", "isotope": "14N", "quadrupole_coupling_size_MHz": 4.28, "highest_NQR_line_MHz": 3.69}, "N7": {"Vzz_1e21_V_per_m2": 8.04, "asymmetry": 0.35, "Vzz_axis": "at 50° to its shortest bond (to C)", "isotope": "14N", "quadrupole_coupling_size_MHz": 3.98, "highest_NQR_line_MHz": 3.33}, "N8": {"Vzz_1e21_V_per_m2": -7.41, "asymmetry": 0.75, "Vzz_axis": "at 90° to its shortest bond (to N)", "isotope": "14N", "quadrupole_coupling_size_MHz": 3.66, "highest_NQR_line_MHz": 3.44}, "H1": {"Vzz_1e21_V_per_m2": 2.86, "asymmetry": 0.1, "isotope": "2H", "quadrupole_coupling_size_MHz": 0.197, "highest_NQR_line_MHz": 0.153}, "H2": {"Vzz_1e21_V_per_m2": 3.7, "asymmetry": 0.13, "isotope": "2H", "quadrupole_coupling_size_MHz": 0.256, "highest_NQR_line_MHz": 0.2}, "H3": {"Vzz_1e21_V_per_m2": 3.58, "asymmetry": 0.13, "isotope": "2H", "quadrupole_coupling_size_MHz": 0.248, "highest_NQR_line_MHz": 0.194}, "H4": {"Vzz_1e21_V_per_m2": 3.13, "asymmetry": 0.11, "isotope": "2H", "quadrupole_coupling_size_MHz": 0.216, "highest_NQR_line_MHz": 0.168}, "H5": {"Vzz_1e21_V_per_m2": 3.4, "asymmetry": 0.11, "isotope": "2H", "quadrupole_coupling_size_MHz": 0.235, "highest_NQR_line_MHz": 0.183}, "H6": {"Vzz_1e21_V_per_m2": 3.62, "asymmetry": 0.14, "isotope": "2H", "quadrupole_coupling_size_MHz": 0.25, "highest_NQR_line_MHz": 0.196}, "H7": {"Vzz_1e21_V_per_m2": 3.37, "asymmetry": 0.1, "isotope": "2H", "quadrupole_coupling_size_MHz": 0.233, "highest_NQR_line_MHz": 0.181}, "H8": {"Vzz_1e21_V_per_m2": 2.86, "asymmetry": 0.1, "isotope": "2H", "quadrupole_coupling_size_MHz": 0.198, "highest_NQR_line_MHz": 0.153}, "H9": {"Vzz_1e21_V_per_m2": 3.08, "asymmetry": 0.11, "isotope": "2H", "quadrupole_coupling_size_MHz": 0.213, "highest_NQR_line_MHz": 0.166}, "H10": {"Vzz_1e21_V_per_m2": 3.73, "asymmetry": 0.12, "isotope": "2H", "quadrupole_coupling_size_MHz": 0.258, "highest_NQR_line_MHz": 0.201}}}, "ground_state": {"method": "r²SCAN+rVV10", "program": "dft", "energy_above_hull_meV_per_atom": 248, "magnetic_order": "none"}, "notes_on_the_results": {"notes": ["By Löwdin's projections, N4's p orbital along the axis of Vzz holds 1.46 electrons, and the two across it 1.05 each on average; N5's p orbital along the axis of Vzz holds 1.46 electrons, and the two across it 1.05 each on average; N6's p orbital along the axis of Vzz holds 1.53 electrons, and the two across it 1.12 each on average. These counts move charge from anions to cations, so they compare only between sites with like neighbours, and to about 0.03 electron. In our tests such counts followed large changes of a gradient, but not always those of about 10%.", "Where the asymmetry is near 1, Vzz's sign and axis say little."]}, "run_times": {"this_property": ["r²SCAN+rVV10 single point with electric field gradients (58 atoms, 75 k-points): 34 s on 16 vCPUs (AMD EPYC).", "r²SCAN+rVV10 single point (58 atoms, 75 k-points): 47 s on 16 vCPUs (AMD EPYC).", "Together these used 22 vCPU-minutes."]}}